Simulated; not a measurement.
{"material": "amorphous Si₇₅H₂₀C₅ at 2.280 g/cm³", "family": "covalent amorphous films", "design": {"base": "Si", "second": "C", "second_percent": 5, "third": "H", "third_percent": 20, "fourth": null, "fourth_percent": 0, "packing": 101}, "nominal_atomic_percent": {"C": 5.0, "H": 20.0, "Si": 75.0}, "method": "Learned potentials (NEPs) cooled 6 melts of about 120 atoms (starting temperature 2000 to 2400 K) at 4.4 to 300 K/ps, at the design's density. Of several coolings of each, the amorphous one of lowest energy was annealed by the learned potential PET-MAD. The amorphous ones were 6 from NEP89. r²SCAN+rVV10 then relaxed each glass's atoms at 0 K. Springs hindered gas molecules from forming while it was hot, and where there is Si they also hinder any O from bonding to C or H. The density is an input. So fast a quench leaves far more dangling bonds than a real film has, and the composition may really crystallise or unmix. VASP then calculated the cells in r²SCAN+rVV10 at one k-point, without spin. A cell counts as relaxed if no force is over 0.15 eV/Å. A learned potential proposes how the ions follow a strain or a field, and directions in which it slides are pinned. That can leave one cell's modulus a fifth too high. The moduli are Voigt's averages, an upper bound. Neighbours are counted within 0.4 Å of the sum of their covalent radii but not across four-membered rings, and their means are over the atoms other than hydrogen. The mean bond length averages each kind of bond's median, and leaves out bonds to hydrogen. The formation energy is from the elements' crystals and molecules, whose runs had their own cutoff and k-meshes, with no correction. The electrons' responses are plain r²SCAN's. The spectrum is of independent electrons on a finer mesh, with the empty bands raised by HSE06's shift. The index is at 633 nm, from ε∞ in a finite field, with that spectrum's dispersion. A defect's absorption can pull a cell's index below √ε∞.", "check_against_measurements": {"summary": "Against measurements on deposited films, at their measured densities, this method's mean error, and its root-mean-square error in a change, were: Young's modulus 15% high and 31% (9 cases, and 4 with no value); index 31% high and 76% (10 cases, and 7 with no value); dielectric constant κ 4% low and 23% (13 cases, and 1 with no value). Over amorphous materials of all sorts, they were 1% high and 2% for 50 bond lengths, and 1% high and 13% for 53 coordination numbers. The index did no better than predicting no change. No formation energy or thermal conductivity was compared.", "properties": {"Young's modulus": {"bar": "missed, with an error in a change of 31%, against a bar of 22% and 143% for predicting no change", "least_change_taken_as_resolved": "37%"}, "dielectric constant κ": {"bar": "missed, with an error in a change of 23%, against a bar of 15% and 40% for predicting no change", "least_change_taken_as_resolved": "27%"}, "mean bond length": {"bar": "missed, with an error in a change of 2.7% among films, against a bar of 2% and 22% for predicting no change", "least_change_taken_as_resolved": "4%"}, "mean coordination number": {"bar": "missed, with an error in a change of 13% (15% among films), against a bar of 10% and 69% for predicting no change", "least_change_taken_as_resolved": "17%"}}, "failed": {"refractive index": "an error in a change of 76%, against a bar of 3.5% and 18% for predicting no change"}}, "caution": "Some of these results are doubtful; see the notes after them.", "density_g_per_cm3": {"mean": 2.28, "standard_error": 0.0, "cells": 6}, "youngs_modulus_gpa": {"mean": 104.558, "standard_error": 1.613, "cells": 6}, "mean_coordination": {"mean": 4.009, "standard_error": 0.004, "cells": 6}, "mean_bond_length_angstrom": {"mean": 2.31, "standard_error": 0.004, "cells": 6}, "formation_energy_ev_per_atom": {"mean": 0.219, "standard_error": 0.005, "cells": 6}, "pressure_gpa": {"mean": 3.239, "standard_error": 0.267, "cells": 6}, "reuss_lower_bound_on_youngs_modulus_gpa": 102.618, "neighbours": {"C": {"C": {"number": 0.333, "median_distance_angstrom": 1.516}, "H": {"number": 1.944, "median_distance_angstrom": 1.092}, "Si": {"number": 1.667, "median_distance_angstrom": 1.888}}, "H": {"C": {"number": 0.486, "median_distance_angstrom": 1.092}, "Si": {"number": 0.521, "median_distance_angstrom": 1.492}}, "Si": {"C": {"number": 0.111, "median_distance_angstrom": 1.888}, "H": {"number": 0.139, "median_distance_angstrom": 1.492}, "Si": {"number": 3.763, "median_distance_angstrom": 2.34}}}, "notes_on_the_results": {"known_limit": "A later test found that the cells of amorphous Si₇₅H₂₀C₅ at 2.280 g/cm³ (a packing of 101) have partly unmixed. On average, Si is 94% of the atoms in a cell's richer half and 59% in the other, where a random mix would give about 82% and 68%. The means over the cells may therefore depend on their size, and needn't be a uniform film's. ", "remarks": ["Cell 1 gave no response to a field. The electrons didn't reach self-consistency.", "Cell 3 gave no response to a field. Its gap in r²SCAN is under 0.25 eV, which is too narrow for a finite field.", "Cell 4 gave no response to a field. Its gap in r²SCAN is under 0.25 eV, which is too narrow for a finite field.", "Cell 2's response to a field is kept, but is doubtful. Its gap in r²SCAN is under 0.25 eV on the spectrum's finer mesh, and defect levels often inflate such a cell's ε∞, which here is 16.0.", "The cells together hold free molecules, which a real film might lose: 5 CH4.", "HSE06's highest filled and lowest empty levels at Γ, which may be a defect's, lie 0.42, 0.60, 0.14, 0.41 eV apart in the cells. It puts the six levels on each side of the gap 0.33 eV further apart, on average, than r²SCAN does."]}, "run_times": ["melt and quenches on learned NEPs in LAMMPS, and an anneal on PET-MAD-S 1.6, 6 runs (119 to 120 atoms): 3,176 to 5,614 s each on 4 vCPUs (AMD EPYC, Intel Xeon).", "r²SCAN+rVV10 relaxation in VASP, 6 runs (119 to 120 atoms): 429 to 1,180 s each on 16 vCPUs (AMD EPYC, Intel Xeon).", "r²SCAN response to a field in VASP, with no result, 3 runs: 106 to 3,780 s each on 16 vCPUs (AMD EPYC, Intel Xeon).", "r²SCAN+rVV10 elastic constants in VASP, 6 runs (119 to 120 atoms): 834 to 2,376 s each on 16 vCPUs (AMD EPYC).", "HSE06 levels in VASP, 4 runs (119 to 120 atoms): 123 to 148 s each on 16 vCPUs (AMD EPYC, Intel Xeon).", "r²SCAN optical spectrum in VASP, 4 runs (119 to 120 atoms): 680 to 1,256 s each on 16 vCPUs (AMD EPYC, Intel Xeon).", "r²SCAN response to a field in VASP (120 atoms): 1,167 s on 16 vCPUs (Intel Xeon).", "r²SCAN+rVV10 force constants in VASP (120 atoms): 978 s on 16 vCPUs (AMD EPYC)."]}